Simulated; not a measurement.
{"formula": "Tl2BaSn2S4", "space_group": "C2/m", "property": "Mössbauer parameters", "of": {"nucleus": "119Sn"}, "method": {"name": "r²SCAN+rVV10", "program": "dft", "known_error": "In our tests its isomer shifts missed 27 measured ones by 0.12 mm/s on average, and its splittings were typically a quarter off, and too large for tin(II)."}, "notes": ["The parameters are for atoms at rest. Velocities are for the γ ray of 23.87 keV. The splitting has the sign of eQVzz, for the excited level's tabulated quadrupole moment Q of −132 mb (Stone, IAEA, INDC(NDS)-0833, 2021).", "The isomer shift is against CaSnO₃ or SnO₂, from the density at the nucleus by a straight line that is fitted to the measured shifts of 27 sites. How well it ranks similar crystals hasn't been tested.", "Spin–orbit coupling is left out, which can move the gradients at and beside Tl and Sn. In our tests it moved some heavy elements' by next to nothing, and Bi's in Bi₂Se₃ by over half.", "The remaining notes are on the crystal's structure and ground state.", "Without spin–orbit coupling, a narrow gap in r²SCAN+rVV10 of a compound of Sb, Te, Hg or Tl can be too wide as well as too narrow.", "With spin–orbit coupling a gap in r²SCAN+rVV10 is usually too narrow, so it needn't be nearer the real one than the gap without."], "structure": {"cell": {"a": 18.396, "b": 4.046, "c": 7.98, "beta": 117.49}, "sites": [["Tl", "4i", 0.1047, 0, 0.579], ["Ba", "2a", 0, 0, 0], ["Sn", "4i", 0.2923, 0, 0.899], ["S", "4i", 0.1861, 0, 0.2751], ["S", "4i", 0.4306, 0, 0.1906]], "relaxed_in": "r²SCAN+rVV10", "starting_structure": "a calculated one from the Alexandria database"}, "values": {"sites": {"Sn": {"isomer_shift_mm_per_s": 2.55, "quadrupole_splitting_mm_per_s": 1.03, "Vzz_1e21_V_per_m2": -12.3, "asymmetry": 0.24, "Vzz_axis": "along a"}}}, "ground_state": {"method": "r²SCAN+rVV10", "program": "dft", "energy_above_hull_meV_per_atom": 76, "magnetic_order": "none"}, "notes_on_the_results": {"notes": ["By Löwdin's projections, Sn's valence shell holds 1.52 s and 2.01 p electrons, of which the p orbital along the axis of Vzz holds 0.78 electrons, and the two across it 0.61 each on average. These counts move charge from anions to cations, so they compare only between sites with like neighbours, and to about 0.03 electron. In our tests an imbalance of under 0.2 electron followed the gradient poorly. In a few test crystals an s electron was worth about +3.6 mm/s of shift, and a p electron −0.4."]}, "run_times": {"this_property": ["r²SCAN+rVV10 single point with electric field gradients (9 atoms, 135 k-points): 26 s on 4 vCPUs (Intel Xeon).", "r²SCAN+rVV10 single point (9 atoms, 135 k-points): 32 s on 4 vCPUs (Intel Xeon).", "Together these used 3.9 vCPU-minutes."]}}